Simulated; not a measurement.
{"formula": "Nb3Sn0.75Rh0.25", "space_group": "Pm-3n", "property": "random alloy", "of": {"alloy": "Nb3Sn1-xRhx", "x": 0.25}, "method": {"name": "r²SCAN on a special quasirandom cell of 64 atoms, at 0 K and without the entropy of mixing", "program": "The DFT code, and icet 4.0 for the arrangement", "known_error": "We have no test on such alloys, and in our tests on eight alloys of two metals, the mixing energy missed the measured or fitted one by 17 meV per atom on average, and by 48 in Cu–Au."}, "notes": ["The cell holds only 4 Rh atoms, so it is a rough stand-in for a random alloy.", "The distances are means over each shared site's 12 nearest atoms.", "r²SCAN puts grey tin, the reference for Sn, about 0.1 eV per atom too far below white tin, the metal (against the real difference in Mehl et al., arXiv:2010.07168). So a metal's formation energy can be about 0.1 eV too high for each Sn atom, as our fit to measured intermetallics also finds, with a wide scatter. That changes its energy above the hull only where elemental Sn is a competing phase."], "structure": {"cell": {"a": 5.264}, "sites": [["Nb", "6c", 0.25, 0, 0.5], [{"Sn": 0.75, "Rh": 0.25}, "2a", 0, 0, 0]], "relaxed_in": "r²SCAN", "starting_structure": "one between the relaxed Nb3Sn and Nb3Rh, both begun in the structure of Nb3Sn, which is a measured one from the Crystallography Open Database"}, "values": {"mixing_energy_meV_per_atom": 12.0, "interaction_parameter_eV_per_shared_site": 0.257, "formation_energy_eV_per_atom": -0.236, "net_spin_moment_μB_per_atom": 0.0, "density_g_per_cm3": 8.96, "volume_Å3_per_atom": 18.23, "volume_above_vegards_law_percent": -0.1, "mean_nearest_neighbour_distances_Å": {"Nb–Sn": 2.96, "Nb–Rh": 2.9}}, "ground_state": {"method": "r²SCAN", "program": "dft", "energy_above_hull_meV_per_atom": 12}, "notes_on_the_results": {"notes": ["The mixing energy takes the end members on the cell's own k-points, and would be 12.0 meV per atom with them on their usual meshes. In our tests on small cells of metals, the k-points left errors of up to 4 meV per atom in the mixing energy.", "The cell's spins were started in the ferromagnetic order that was found for Nb3Sn. No other start was tried, so a lower state may exist, and a real alloy's spins may be disordered. The mixing energy is taken from each end member's own lowest state, which for Nb3Rh has no moments.", "The cell ended with next to no moment.", "The structure is the supercell's average, in Nb3Sn's symmetry, and the atoms lie up to 0.10 Å from its sites. A learned potential took the relaxation's first steps, and DFT finished it.", "The formation energy is relative to bcc Nb, grey Sn and fcc Rh.", "Another structure of this formula, one from Alexandria in space group Pmmm, lies 1 meV per atom above the crystal, which counts as a tie, and has nearly the same volume."]}, "run_times": {"this_property": ["The learned potential PET-MAD, first guess at the structure, which DFT may not use, 2 runs (8 atoms): 15 to 19 s each on 4 vCPUs (AMD EPYC).", "r²SCAN single point, 10 runs: from 4 s (8 atoms, 54 k-points, spin-polarised) to 36 s (16 atoms, 128 k-points, spin-polarised, light settings) on 4 vCPUs, summing to 2.3 min.", "r²SCAN relaxation (8 atoms, 256 k-points, spin-polarised, 4 steps): 30 s on 4 vCPUs (AMD EPYC 7R32).", "r²SCAN single point with band energies, 2 runs (8 atoms, 686 k-points, bands at 68 k-points, spin-polarised): 17 to 25 s each on 4 vCPUs.", "r²SCAN single point with density of states (8 atoms, 128 k-points, 1,024-point k-mesh for the density of states, spin-polarised): 12 s on 4 vCPUs (AMD EPYC 9R05).", "r²SCAN single point with density of states (8 atoms, 128 k-points, 1,024-point k-mesh for the density of states, spin-polarised): 6 s on 16 vCPUs (AMD EPYC).", "r²SCAN+SOC single point with density of states (8 atoms, 128 k-points, 1,024-point k-mesh for the density of states): 5.0 min on 4 vCPUs (Intel Xeon Platinum 8488C).", "r²SCAN single point, 9 runs: from 5 s (8 atoms, 256 k-points, light settings) to 31 s (16 atoms, 128 k-points, spin-polarised, light settings) on 4 vCPUs (AMD EPYC), summing to 99 s.", "r²SCAN single point, 3 runs: from 23 s (8 atoms, 768 k-points) to 3.8 min (64 atoms, 96 k-points) on 16 vCPUs (AMD EPYC), summing to 5.1 min.", "r²SCAN relaxation (8 atoms, 250 k-points, 4 steps): 8 s on 4 vCPUs (AMD EPYC).", "r²SCAN relaxation, 2 runs (64 atoms, 45 k-points, spin-polarised): 11 min (7 steps) and 12 min (6 steps) on 16 vCPUs (AMD EPYC).", "r²SCAN single point with band energies (8 atoms, 500 k-points, bands at 78 k-points): 10 s on 4 vCPUs (AMD EPYC).", "The learned potential PET-OMat, relaxations of the shaken end members, with the choice of their supercell (64 atoms): 25 s on 4 vCPUs (AMD EPYC).", "icet and the learned potential PET-OMat, search for a special quasirandom structure, and its relaxation to start DFT from (64 atoms): 22 s on 4 vCPUs (AMD EPYC).", "Together these used 8.3 vCPU-hours.", "Of these, the runs added for a random alloy's supercell (methods run: a learned potential, r²SCAN) used 7.9 vCPU-hours.", "A calculation may also rest on runs that weren't added for it.", "Its runs, timed or not, include those on its pure end members."]}}